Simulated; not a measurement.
{"formula": "PdPt6Ag", "space_group": "Amm2", "property": "plasma frequency and Fermi velocity", "method": {"name": "r²SCAN", "program": "The DFT code and BoltzTraP2 26.3.1", "known_error": "In our tests on 28 metals, its plasma frequencies missed the measured ones by 13% in the median and were mostly too high, most of all in the magnets Fe and FeSn, at 1.7 and 2.6 times the measured."}, "notes": ["BoltzTraP2 interpolated the bands from 5148 irreducible k-points. The sums over the Fermi surface are at 300 K, without spin–orbit coupling. The plasma frequency is Drude's, unscreened. All electrons are taken to have one mean free path λ, which isn't calculated. Correlations that make electrons heavier are left out."], "values": {"plasma_frequency_eV": 4.96, "rms_fermi_velocity_1e5_m_per_s": 3.16, "resistivity_times_mean_free_path_1e-16_ohm_m2": 7.14, "lowest_plasma_frequency_eV": 4.53, "highest_plasma_frequency_eV": 5.17, "resistivity_times_mean_free_path_along_best_axis_1e-16_ohm_m2": 6.7, "resistivity_times_mean_free_path_along_worst_axis_1e-16_ohm_m2": 7.95}, "structure": {"cell": {"a": 4.674, "b": 5.529, "c": 9.592}, "sites": [["Pd", "2a", 0, 0, 0], ["Pt", "2a", 0, 0, 0.5002], ["Pt", "2b", 0.5, 0, 0.3416], ["Pt", "4d", 0, 0.2436, 0.2476], ["Pt", "4e", 0.5, 0.2449, 0.5927], ["Ag", "2b", 0.5, 0, 0.8442]], "relaxed_in": "r²SCAN", "starting_structure": "a calculated one from the Alexandria database"}, "ground_state": {"method": "r²SCAN", "program": "dft", "energy_above_hull_meV_per_atom": 69, "magnetic_order": "none"}, "notes_on_the_results": {"notes": ["The plasma frequency is 5.17 eV along c, 5.16 along b and 4.53 along a, with a root mean square of 4.96. On their own k-mesh, these sums have 1.46 states per eV and atom at the Fermi level.", "The resistivity times λ is 6.70 × 10⁻¹⁶ Ω m² along c, 6.91 along b and 7.95 along a, with a harmonic mean of 7.14."]}, "run_times": {"this_property": ["r²SCAN single point with band energies (8 atoms, 360 k-points, bands at 115 k-points): 29 s on 4 vCPUs (AMD EPYC).", "r²SCAN single point with band energies, 13 runs (8 atoms, 360 k-points): from 12 s (bands at 283 k-points) to 91 s (bands at 1,030 k-points) on 16 vCPUs, summing to 8.3 min.", "BoltzTraP2, band interpolation and Boltzmann transport, 4 runs (8 atoms): from 10 s (11 bands, 115 irreducible k-points) to 30 s (12 bands, 1,917 irreducible k-points) on 4 vCPUs (AMD EPYC), summing to 65 s.", "BoltzTraP2, band interpolation and Boltzmann transport (8 atoms, 12 bands, 5,148 irreducible k-points): 93 s on 32 vCPUs (Intel Xeon).", "Together these used 3.2 vCPU-hours."]}}